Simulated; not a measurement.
{"formula": "SrCaN2", "space_group": "C2/m", "property": "electric field gradients and quadrupole couplings", "method": {"name": "r²SCAN", "program": "dft", "known_error": "In our tests on 74 crystals, none a known magnet or with a U, 83 quadrupole couplings lay typically 10% from the measured ones, but small ones can be far off, and in four salts with nearly degenerate d orbitals Fe's Mössbauer splittings were mostly 1.6 to 3 times too large."}, "notes": ["The gradients are for atoms at rest. Vzz is the tensor's principal value of largest size. A coupling is the size of eQVzz/h, for the isotope's tabulated quadrupole moment Q (Stone, IAEA, INDC(NDS)-0833, 2021). A site's number counts its element's sites in the structure's order.", "The gradients are those of the magnetic state, whose order, uneven filling of the orbitals or slight distortion can give a site a gradient or an asymmetry that the structure's symmetry forbids. Where it makes a site's atoms differ, the largest is given. An NQR line leaves out the hyperfine field of that order, which would split it.", "The remaining notes are on the crystal's structure and ground state.", "r²SCAN can choose the wrong magnetic order, or give one to a crystal that really has none."], "caution": "The crystal's structure or ground state is in some doubt; see the notes after the results.", "structure": {"cell": {"a": 13.348, "b": 3.723, "c": 6.477, "beta": 99.13}, "sites": [["Sr", "4i", 0.1387, 0, 0.3964], ["Ca", "4i", 0.3334, 0, 0.1266], ["N", "4i", 0.2593, 0, 0.7623], ["N", "4i", 0.4736, 0, 0.4119]], "relaxed_in": "r²SCAN", "starting_structure": "a calculated one, made by putting other elements into a structure from the Materials Project or the Crystallography Open Database and relaxing it with the learned potential PET-OMat"}, "values": {"sites": {"Sr": {"Vzz_1e21_V_per_m2": 4.64, "asymmetry": 0.35, "isotope": "87Sr", "quadrupole_coupling_size_MHz": 34.2, "highest_NQR_line_MHz": 5.65}, "Ca": {"Vzz_1e21_V_per_m2": 4.03, "asymmetry": 0.76, "isotope": "43Ca", "quadrupole_coupling_size_MHz": 3.98, "highest_NQR_line_MHz": 0.801}, "N1": {"Vzz_1e21_V_per_m2": 1.86, "asymmetry": 0.07, "Vzz_axis": "at 57° to its shortest bond (to Ca)", "isotope": "14N", "quadrupole_coupling_size_MHz": 0.921, "highest_NQR_line_MHz": 0.708}, "N2": {"Vzz_1e21_V_per_m2": -0.75, "asymmetry": 0.69, "Vzz_axis": "at 27° to its shortest bond (to N)", "isotope": "14N", "quadrupole_coupling_size_MHz": 0.372, "highest_NQR_line_MHz": 0.344}}}, "ground_state": {"method": "r²SCAN", "program": "dft", "energy_above_hull_meV_per_atom": 5, "magnetic_order": "antiferromagnetic"}, "notes_on_the_results": {"notes": ["By Löwdin's projections, N1's p orbital along the axis of Vzz holds 1.39 electrons, and the two across it 1.44 each on average; N2's p orbital along the axis of Vzz holds 1.24 electrons, and the two across it 1.29 each on average. These counts move charge from anions to cations, so they compare only between sites with like neighbours, and to about 0.03 electron. In our tests an imbalance of under 0.2 electron followed the gradient poorly.", "The remaining notes are on the crystal's structure and ground state.", "Where a spin is spread over several atoms, as here, the gap in r²SCAN was typically about half of HSE06's in our tests."]}, "run_times": {"this_property": ["r²SCAN single point with electric field gradients (16 atoms, 150 k-points, spin-polarised): 13 s on 16 vCPUs (AMD EPYC).", "r²SCAN single point (16 atoms, 150 k-points, spin-polarised): 28 s on 16 vCPUs (AMD EPYC).", "Together these used 11 vCPU-minutes."]}}